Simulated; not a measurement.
{"formula": "V2W", "space_group": "P-3m1", "property": "electric field gradients and quadrupole couplings", "method": {"name": "r²SCAN", "program": "dft", "known_error": "In our tests on 74 crystals, none a known magnet or with a U, 83 quadrupole couplings lay typically 10% from the measured ones, but small ones can be far off, and in four salts with nearly degenerate d orbitals Fe's Mössbauer splittings were mostly 1.6 to 3 times too large."}, "notes": ["The gradients are for atoms at rest. Vzz is the tensor's principal value of largest size. A coupling is the size of eQVzz/h, for the isotope's tabulated quadrupole moment Q (Stone, IAEA, INDC(NDS)-0833, 2021).", "Spin–orbit coupling is left out, which can move the gradients at and beside W. In our tests it moved some heavy elements' by next to nothing, and Bi's in Bi₂Se₃ by over half.", "We haven't compared a gradient at W with measurement, so the known error doesn't cover it.", "The gradients are those of the magnetic state, whose order, uneven filling of the orbitals or slight distortion can give a site a gradient or an asymmetry that the structure's symmetry forbids. Where it makes a site's atoms differ, the largest is given. An NQR line leaves out the hyperfine field of that order, which would split it."], "caution": "Some of these results are doubtful; see the notes after them.", "values": {"sites": {"V": {"Vzz_1e21_V_per_m2": 0.48, "asymmetry": 0.0, "Vzz_axis": "along c (towards a neighbouring V)", "isotope": "51V", "quadrupole_coupling_size_MHz": 0.599, "highest_NQR_line_MHz": 0.128}, "W": {"Vzz_1e21_V_per_m2": -8.94, "asymmetry": 0.0}}}, "structure": {"cell": {"a": 4.269, "c": 2.689}, "sites": [["V", "2d", "1/3", "2/3", 0.3256], ["W", "1a", 0, 0, 0]], "relaxed_in": "r²SCAN", "starting_structure": "a calculated one from the Alexandria database"}, "ground_state": {"method": "r²SCAN", "program": "dft", "energy_above_hull_meV_per_atom": 0, "magnetic_order": "ferromagnetic", "kind_of_order_is_decided_in_this_method": false}, "notes_on_the_results": {"notes": ["By Löwdin's projections, V's d orbitals hold 3.96 electrons, and dxy + dx²−y² − (dxz + dyz)/2 − dz² is +0.05, with z along the axis of Vzz. These counts move charge from anions to cations, so they compare only between sites with like neighbours, and to about 0.03 electron. A positive imbalance makes Vzz more positive, but uneven p orbitals, which aren't counted, often outweigh it.", "At W, a coarser mesh of k-points may change the gradient by up to a quarter, or by 0.04 × 10²¹ V/m² where it is small.", "The remaining notes are on the crystal's structure and ground state.", "Learned potentials relaxed some other structures of this formula and put them higher, and DFT didn't calculate them, so one may still be lower.", "The magnetic order is undecided, since the lowest states are too close to rank with confidence. DFT often gives a metal weak moments that the real one lacks, so this one's may not be real."]}, "run_times": {"this_property": ["r²SCAN single point with electric field gradients, 2 runs (3 atoms, spin-polarised): 39 s (10,890 k-points) and 61 s (24,696 k-points) on 16 vCPUs (AMD EPYC).", "r²SCAN single point (3 atoms, 6,075 k-points, spin-polarised): 82 s on 4 vCPUs (AMD EPYC).", "Together these used 32 vCPU-minutes."]}}